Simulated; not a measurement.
{"formula": "Tl3CeAc2Te6", "space_group": "C2/m", "property": "magnetic ordering temperature, exchange couplings and magnons", "method": {"name": "r²SCAN+rVV10 fit to collinear orders' energies, with a classical Monte Carlo", "program": "The DFT code and UppASD 6.0.2", "known_error": "Our tests had too few crystals with such spins to give its error."}, "notes": ["These values belong to the calculated collinear order, which may well not be the real one, and another order would have others.", "The couplings are from the energies of collinear orders, with the relaxed crystal held. 10 runs were made, in cells of up to 24 atoms. The k-meshes have 12 to 18 points.", "The remaining notes are on the crystal's structure and ground state.", "r²SCAN leaves the 4f electron of trivalent Ce at the Fermi level, which can make an insulator a metal. A partly filled 4f shell has several states in r²SCAN, and a calculation can end in one that is up to 0.1 eV per atom above the lowest.", "r²SCAN+rVV10 can choose the wrong magnetic order, or give one to a crystal that really has none."], "caution": "Some of these results are doubtful; see the notes after them.", "structure": {"cell": {"a": 8.175, "b": 14.152, "c": 8.479, "beta": 108.74}, "sites": [["Tl", "2a", 0, 0, 0], ["Tl", "4g", 0, 0.331, 0], ["Ce", "2d", 0, 0.5, 0.5], ["Ac", "4h", 0, 0.1663, 0.5], ["Te", "4i", 0.2538, 0, 0.7313], ["Te", "8j", 0.2378, 0.3383, 0.7285]], "relaxed_in": "r²SCAN+rVV10", "starting_structure": "a calculated one from the Alexandria database"}, "values": {"curie_temperature_K": null}, "ground_state": {"method": "r²SCAN+rVV10", "program": "dft", "energy_above_hull_meV_per_atom": 20, "magnetic_order": "ferromagnetic", "kind_of_order_is_decided_in_this_method": false}, "notes_on_the_results": {"notes": ["The fit is too poor for any of the figures below to be given as a value. Such a misfit comes from couplings of more than two spins, from orbitals that are filled differently in different orders, or from longer couplings than could be fitted.", "They are fitted to E = −Σ J e·e over pairs of unit vectors, so a positive J favours parallel spins. There are 3 couplings, out to 8.5 Å, which take in those of longer bonds. Of the couplings, 2 are too small to tell from none, and taken as none. The fit misses the energies by 0.05 meV per spin, where those energies span 0.13 meV per spin. The spins are Ce 1.0 μB, by the orders' net moments. Spin–orbit coupling is left out, and the functional describes the f moments of Ce badly, so what follows may be far from the truth.", "No coupling reaches 0.01 meV, so its spins are as good as free, and there are no values.", "The remaining notes are on the crystal's structure and ground state.", "The magnetic order is undecided, since the lowest states are too close to rank with confidence. The spins lie 8.2 Å or more apart and hardly couple, so they would be paramagnetic at all but the lowest temperatures.", "Beside the open 4f shell of trivalent Ce, the gap in r²SCAN+rVV10 usually opens at the 4f levels, and one of this size was typically a third of HSE06's in our tests."]}, "run_times": {"this_property": ["r²SCAN+rVV10 single point, 10 runs (24 atoms, spin-polarised): from 1.8 min (12 k-points) to 6.4 min (18 k-points) on 16 vCPUs, summing to 40 min."]}}